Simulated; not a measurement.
{"formula": "Na2MnBr2Cl2", "space_group": "Cmmm", "property": "effective masses", "method": {"name": "r²SCAN+U+rVV10 without spin–orbit coupling or phonons, as the bare bands' conductivity masses, averaged over each edge's carriers at 300 K", "program": "The DFT code and BoltzTraP2 26.3.1", "known_error": "We have no test on magnets, whose masses depend strongly on the functional and the U."}, "notes": ["A carrier's mass is the harmonic mean over directions.", "The distance to the next band is the least at one k-point, among the states within 0.1 eV of the edge.", "The moments are held in their order, which a real crystal may have lost at 300 K. Another order, even of nearly the same energy, can halve or double a heavy mass.", "Values are capped at 50 mₑ. A heavier mass is only rough, and the interpolation's noise can make it far too light.", "These masses can depend strongly on the U, and with the same U two codes differed by a quarter in one of our tests. Real carriers in such a crystal may hop as small polarons, which are left out.", "The remaining notes are on the crystal's structure and ground state.", "In our tests on five chlorides and bromides, the gap in r²SCAN with a U was up to 1.5 eV too narrow.", "r²SCAN+U+rVV10 can choose the wrong magnetic order, or give one to a crystal that really has none."], "structure": {"cell": {"a": 7.773, "b": 11.631, "c": 3.884}, "sites": [["Na", "4e", 0.25, 0.25, 0], ["Mn", "2c", 0.5, 0, 0.5], ["Br", "4g", 0.2567, 0, 0], ["Cl", "4j", 0, 0.2797, 0.5]], "relaxed_in": "r²SCAN+U+rVV10 (U = 1.7 eV on Mn)", "starting_structure": "a calculated one, made by putting other elements into a structure from the Materials Project or the Crystallography Open Database and relaxing it with the learned potential PET-OMat"}, "values": {"electron_mass_mₑ": 2.1, "electron_masses_by_direction_mₑ": {"along c": 0.7, "along b": "over 50", "along a": "over 50"}, "electron_density_of_states_mass_mₑ": 5.2, "effective_density_of_conduction_states_at_300_K_per_cm3": 3e+20, "distance_to_the_next_conduction_band_of_its_spin_eV": 0.34, "hole_mass_mₑ": 1.5, "hole_masses_by_direction_mₑ": {"along c": 0.49, "along a": "over 50", "along b": "over 50"}, "hole_density_of_states_mass_mₑ": 5.8, "effective_density_of_valence_states_at_300_K_per_cm3": 3.5e+20, "distance_to_the_next_valence_band_of_its_spin_eV": 0.26}, "ground_state": {"method": "r²SCAN+U+rVV10", "program": "dft", "energy_above_hull_meV_per_atom": 1, "magnetic_order": "antiferromagnetic"}, "notes_on_the_results": {"notes": ["Electrons: 0.70 mₑ along c, 180 along b and 250 along a, with a harmonic mean of 2.09. Their density-of-states mass, with all bands and valleys, is 5.24 mₑ. At the edge's own wavevector, the next band of its spin lies 0.34 eV higher. Among the states within 0.1 eV of the edge, that vertical distance is no smaller.", "Holes: 0.49 mₑ along c, over 5600 along a and over 5600 along b, with a harmonic mean of 1.46. Their density-of-states mass, with all bands and valleys, is 5.77 mₑ. At the edge's own wavevector, the next band of its spin lies 0.55 eV lower. Among the states within 0.1 eV of the edge, that vertical distance falls to about 0.26 eV.", "The magnetic cell is twice as large as the crystal's primitive cell. That folds the bands, so the next band can be the same one, brought from another wavevector."]}, "run_times": {"this_property": ["r²SCAN+U+rVV10 single point with band energies, 6 runs (14 atoms, 160 k-points, spin-polarised): from 11 s (bands at 1 k-point) to 77 s (bands at 320 k-points) on 16 vCPUs, summing to 3.8 min.", "BoltzTraP2, band interpolation and Boltzmann transport (14 atoms, 8 bands, 545 irreducible k-points): 5 s on 4 vCPUs (AMD EPYC).", "Together these used 61 vCPU-minutes."]}}